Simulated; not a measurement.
{"formula": "Ta6MnAl6", "space_group": "R-3m", "property": "plasma frequency and Fermi velocity", "method": {"name": "r²SCAN", "program": "The DFT code and BoltzTraP2 26.3.1", "known_error": "In our tests on 28 metals, its plasma frequencies missed the measured ones by 13% in the median and were mostly too high, most of all in the magnets Fe and FeSn, at 1.7 and 2.6 times the measured."}, "notes": ["BoltzTraP2 interpolated the bands from 8141 irreducible k-points. The sums over the Fermi surface are at 300 K, without spin–orbit coupling, averaged over magnetic domains. The plasma frequency is Drude's, unscreened. All electrons are taken to have one mean free path λ, which isn't calculated. Correlations that make electrons heavier are left out.", "These are the figures of the magnetic order that is given, and can change much with that order.", "The remaining notes are on the crystal's structure and ground state.", "r²SCAN can give a metal moments that are too large, or that the real one lacks, and can choose the wrong order."], "caution": "The crystal's structure or ground state is in some doubt; see the notes after the results.", "structure": {"cell": {"a": 5.113, "c": 27.407}, "sites": [["Ta", "6c", 0, 0, 0.1674], ["Ta", "6c", 0, 0, 0.3517], ["Ta", "6c", 0, 0, 0.4546], ["Mn", "3a", 0, 0, 0], ["Al", "18h", 0.1659, 0.8341, 0.7423]], "relaxed_in": "r²SCAN", "starting_structure": "a calculated one, made by putting other elements into a structure from the Materials Project or the Crystallography Open Database and relaxing it with the learned potential PET-OMat"}, "values": {"plasma_frequency_eV": 2.21, "rms_fermi_velocity_1e5_m_per_s": 2.92, "resistivity_times_mean_free_path_1e-16_ohm_m2": 31.5, "lowest_plasma_frequency_eV": 1.77, "highest_plasma_frequency_eV": 2.4, "resistivity_times_mean_free_path_along_best_axis_1e-16_ohm_m2": 26.9, "resistivity_times_mean_free_path_along_worst_axis_1e-16_ohm_m2": 48.2}, "ground_state": {"method": "r²SCAN", "program": "dft", "energy_above_hull_meV_per_atom": 8, "magnetic_order": "antiferromagnetic"}, "notes_on_the_results": {"notes": ["The plasma frequency is 2.40 eV in the ab plane and 1.77 along c, with a root mean square of 2.21. On their own k-mesh, these sums have 0.35 states per eV and atom at the Fermi level.", "The resistivity times λ is 26.9 × 10⁻¹⁶ Ω m² in the ab plane and 48.2 along c, with a harmonic mean of 31.5.", "The remaining notes are on the crystal's structure and ground state.", "A non-collinear magnetic order, of which none was calculated, is likely to be lower.", "In its magnetic order, a distortion shifts atoms by up to 0.01 Å, which is averaged out in the structure that is given."]}, "run_times": {"this_property": ["r²SCAN single point with band energies, 37 runs (26 atoms, 240 k-points, spin-polarised): from 44 s (bands at 58 k-points) to 3.2 min (bands at 320 k-points) on 16 vCPUs, summing to 64 min.", "BoltzTraP2, band interpolation and Boltzmann transport, 5 runs (26 atoms): from 4 s (18 bands, 58 irreducible k-points) to 58 s (20 bands, 2,799 irreducible k-points) on 4 vCPUs, summing to 79 s.", "BoltzTraP2, band interpolation and Boltzmann transport (26 atoms, 20 bands, 8,141 irreducible k-points): 3.2 min on 32 vCPUs (AMD EPYC).", "Together these used 19 vCPU-hours."]}}